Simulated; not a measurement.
{"formula": "CdSb", "space_group": "Pbca", "property": "the gap and the moments in a hybrid functional", "method": {"name": "a hybrid functional, starting from the crystal as relaxed in r²SCAN+rVV10", "program": "dft", "settings": {"hybrid": "r2SCANh"}, "run_in": "r²SCANh", "as_run": ["The DFT code calculated the crystal as relaxed in r²SCAN+rVV10, with no atom moved, in r²SCANh, which has 10% exact exchange at every range, with the rest of exchange and correlation from r²SCAN."], "in_general": "Bands and any moments are made self-consistent in the hybrid from the ground state's magnetic order, with atoms held and without spin–orbit coupling. The less a crystal screens, the more exact exchange it needs. In our tests against 125 nonmagnetic solids' measured gaps, HSE06 was mostly nearer where PBE0 gave under 5 eV, which averaged 0.5 too wide. PBE0 was nearer above. Beyond 6.5 eV both fell short. The DFT code gives the levels and the moments, and our own scripts find the band edges among them."}, "notes": ["The DFT code calculated the crystal as relaxed in r²SCAN+rVV10, with no atom moved, in r²SCANh, which has 10% exact exchange at every range, with the rest of exchange and correlation from r²SCAN."], "values": {"band_gap_by_r²SCANh_in_eV": 0.7}, "structure": {"cell": {"a": 6.495, "b": 8.283, "c": 8.573}, "sites": [["Cd", "8c", 0.0457, 0.1207, 0.1334], ["Sb", "8c", 0.1398, 0.574, 0.8966]], "relaxed_in": "r²SCAN+rVV10", "starting_structure": "a measured one from the Crystallography Open Database"}, "notes_on_the_results": {"notes": ["Band gap (r²SCANh): 0.70 eV, indirect, from a point near k = (0.43, 0, 0) to a point near k = (0.28, 0.23, 0.13). At their nearest, the two edges' k-points lie 0.25 Å⁻¹ apart. The least direct gap is 0.95 eV, at a point near k = (0.47, 0, 0). r²SCAN+rVV10's own gap is 0.33 eV, and its least direct gap is 0.59 eV. Here k is in the reciprocal axes of the conventional cell."]}, "run_times": {"this_calculation": ["r²SCANh single point (16 atoms, 54 k-points): 2.0 min on 32 vCPUs (AMD EPYC).", "r²SCANh single point with band energies (16 atoms, 54 k-points, bands at 8 k-points): 5.4 min on 32 vCPUs (Intel Xeon).", "Together these used 3.9 vCPU-hours."]}}